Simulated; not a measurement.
{"formula": "EuC6", "space_group": "P6_3/mmc", "property": "plasma frequency and Fermi velocity", "method": {"name": "r²SCAN", "program": "The DFT code and BoltzTraP2 26.3.1", "known_error": "In our tests on 28 metals, its plasma frequencies missed the measured ones by 13% in the median and were mostly too high, most of all in the magnets Fe and FeSn, at 1.7 and 2.6 times the measured."}, "notes": ["BoltzTraP2 interpolated the bands from 100 irreducible k-points. The sums over the Fermi surface are at 300 K, without spin–orbit coupling. The plasma frequency is Drude's, unscreened. All electrons are taken to have one mean free path λ, which isn't calculated. Correlations that make electrons heavier are left out.", "These are the figures of the magnetic order that is given, and can change much with that order.", "The remaining notes are on the crystal's structure and ground state.", "r²SCAN puts Eu's filled 4f levels too high, which narrows the gap of a compound of divalent Eu or closes it, and its volume can be 5% too small.", "r²SCAN can choose the wrong magnetic order in a metal."], "values": {"plasma_frequency_eV": 4.83, "rms_fermi_velocity_1e5_m_per_s": 6.44, "resistivity_times_mean_free_path_1e-16_ohm_m2": 14.3, "lowest_plasma_frequency_eV": 1.47, "highest_plasma_frequency_eV": 5.82, "resistivity_times_mean_free_path_along_best_axis_1e-16_ohm_m2": 9.96, "resistivity_times_mean_free_path_along_worst_axis_1e-16_ohm_m2": 105}, "structure": {"cell": {"a": 4.316, "c": 9.551}, "sites": [["Eu", "2c", "1/3", "2/3", 0.25], ["C", "12i", 0.3335, 0, 0]], "relaxed_in": "r²SCAN", "starting_structure": "a calculated one from the Materials Project"}, "ground_state": {"method": "r²SCAN", "program": "dft", "energy_above_hull_meV_per_atom": 0, "magnetic_order": "antiferromagnetic"}, "notes_on_the_results": {"notes": ["The plasma frequency is 5.82 eV in the ab plane and 1.47 along c, with a root mean square of 4.83. On their own k-mesh, these sums have 0.24 states per eV and atom at the Fermi level.", "The resistivity times λ is 9.96 × 10⁻¹⁶ Ω m² in the ab plane and 105 along c, with a harmonic mean of 14.3."]}, "run_times": {"this_property": ["r²SCAN single point with band energies, 3 runs (28 atoms, 432 k-points, spin-polarised): from 20 s (bands at 38 k-points) to 64 s (bands at 320 k-points) on 16 vCPUs (AMD EPYC), summing to 2.0 min.", "BoltzTraP2, band interpolation and Boltzmann transport, 2 runs (28 atoms, 24 bands): 9 s (100 irreducible k-points) and 10 s (38 irreducible k-points) on 4 vCPUs (AMD EPYC).", "Together these used 33 vCPU-minutes."]}}